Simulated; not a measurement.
{"step": "Ni(dmap)2* + H* → Ni(dmap)* + Hdmap*", "abbreviations": {"Hdmap": "1-dimethylamino-2-propanol, C5H13NO", "dmap": "1-dimethylamino-2-propoxide, C5H12NO"}, "face": "NiSi₂(111)", "about": "Part of a network of reactions for the thermal atomic layer deposition of NiSi2 on itself. The slab was cut from the crystal at rev-vdW-DF2's lattice (a = 5.437 Å), and is 10.9 Å thick, with its lowest 50% of atoms held and Si outermost. In rev-vdW-DF2 it had the lowest surface energy of 18 endings of 9 low-index faces that aren't polar, each in its smallest cell, at chemical potentials midway between those of the film's equilibria with its two neighbouring solids. In rev-vdW-DF2's tests of this slab with Cl, CO and an adatom, a finer k-mesh than the energies' moved an energy of adsorption by up to 0.02 eV (2.5%), a wider cell (where the site was the same) by 0.009 eV (1.1%), and more held layers by 0.01 eV (1.2%), where the percentages are of those energies' mean size.", "method": "Plane-wave PAW DFT in our DFT code. rev-vdW-DF2 made the structures and vibrations, from starts that learned potentials proposed, and r²SCAN+rVV10, optB88-vdW and RPBE are single points on those structures. optB88-vdW is close kin to rev-vdW-DF2, so their agreement shows little, and RPBE has no dispersion, so it binds large fragments too weakly. A star marks what is adsorbed. Each fragment is alone in its cell on a clean face, where a film that grows is crowded and rough. Energies are electronic, with no zero-point energy unless they say so. The slab is Ni48Si96, with its lowest 72 atoms held, in a cell of 1.54 nm² by 32.5 Å, with a dipole correction. Its k-mesh is 2×2 shifted for structures and 2×2 shifted for energies, which are extrapolated from a Gaussian smearing of 0.2 eV. Each energy had a search for lower electronic states. rev-vdW-DF2's also tested for a magnet, and the other methods have spin only where it found one. Wavenumbers are with the slab held still, so by the reduced mass the stretch of a bond to one of its atoms is too low, by up to about half where that atom is much the lighter. Reactants and products are each at their lowest found, and apart, from runs that aren't among those timed here. For a metal complex that any cycle doses, a whole silane, H2, O2, O3 and N2O, that is only among the forms in which it lands from the gas. Atoms count as bonded within 1.22 times the sum of their covalent radii plus 0.1 Å, and hollows of different stacking aren't told apart.", "search": "The learned potential PET-MAD began 64 scans, and refined the lowest. Another learned potential climbed from 32 copies of the lowest tops. DFT tried 3 of the lowest paths, and a lower one may exist. Moves between sites and conformers are taken to be faster than the step. One calculator jumped between all these structures, which is the likely cause of any warning on its trajectory's energy.", "known_errors": ["Against 15 barriers of small molecules on Ru, Rh, Ir and NiAl, derived from measurements (three are those of functionals that match molecular beams, one of them RPBE), the mean absolute error was 0.41 eV (46% of the mean size) in rev-vdW-DF2, 0.50 (55%) in r²SCAN+rVV10, 0.35 (39%) in optB88-vdW and 0.16 (18%) in RPBE. On average rev-vdW-DF2 put the 7 from the gas 0.56 eV (77%) too low, the 5 splittings on the surface 0.29 eV (31%) too low and the 3 recombinations 0.28 eV (22%) too high. In rev-vdW-DF2, 29 differences between them of over 0.2 eV (0.87 on average) were 58% off, and 86% had the right sign. So rev-vdW-DF2 missed our pass mark (0.2 eV and 25%, with differences under 50% off and 85% right in sign). RPBE met it. Trends between faces are barely tested. No measured case had a halogen, a precursor or a large ligand, or was on Mo or a silicide.", "In all 26 whole reactions that were checked against tabulated enthalpies (of metal halides, carbonyls and RuO₄), all four methods put the way from the gaseous precursor to the film too far uphill, by a mean 1.6 to 1.9 eV a molecule (47% to 57% of the mean size). Their spread doesn't show this error, and how it's shared among the steps is unknown.", "A random 162 steps were searched again on PET-MAD alone, about three times as hard and from another seed. In rev-vdW-DF2 its top was over 0.1 eV lower (about 14% of a typical barrier) in 24, and that much higher in 11. Only 10 of the lower ones were converged saddles that lead to the products, and those were at most 0.5 eV lower.", "As a test of the program alone, VASP made r²SCAN+rVV10 single points on the same structures for 1099 steps of smaller fragments without spin. Its barriers differed from our DFT code's by a mean 0.004 eV (0.6% of their mean size), and by at most 0.03."], "outcome": "On the lowest proposed path DFT couldn't converge this step's saddle, so the barrier is only an estimate, which may be too high or too low. The top is no stationary point: DFT relaxed it with its reacting coordinates held where PET-MAD's path was highest, and with springs on any other bond within the adsorbate that was about to part. Its distances from the slab were held too, as a first relaxation slid away from that point or was otherwise unsound. ", "reaction_energy_eV": {"rev-vdW-DF2": -2.37, "r²SCAN+rVV10": -2.3, "optB88-vdW": -2.17, "RPBE": -2.22, "range": "0.20 eV, 9% of their mean size (0.20 eV without RPBE)", "signs": "agree"}, "in_rev-vdW-DF2": {"apart": {"Ni(dmap)2*": "O to 1 Si", "H*": "H to 1 Si", "Ni(dmap)*": "Ni to 3 Ni and 4 Si; O to 1 Si", "Hdmap*": "N to 1 Si"}, "at_the_top": {"bonds_to_the_slab_Å": {"H40–Si(s)": [1.59]}, "own_bonds_Å": {"C2–C6": 1.53, "Ni1–O8": 1.82, "C6–O8": 1.41, "C6–C9": 1.53, "Ni1–N12": 1.95, "C9–N12": 1.51, "N12–C13": 1.48, "N12–C17": 1.49, "C21–C25": 1.52, "Ni1–O27": 1.89, "C25–O27": 1.43, "C25–C28": 1.52, "Ni1–N31": 1.99, "C28–N31": 1.5, "N31–C32": 1.48, "N31–C36": 1.48}, "bader_charge_e": -0.47, "bader_charges_e": {"Ni1": 0.9, "C2": 0.0, "C6": 0.56, "O8": -1.01, "C9": 0.27, "N12": -0.9, "C13": 0.28, "C17": 0.29, "C21": 0.0, "C25": 0.51, "O27": -1.02, "C28": 0.27, "N31": -0.91, "C32": 0.29, "C36": 0.29}, "work_function_eV": {"clean": 4.74, "with_it": 3.57}, "largest_move_of_a_slab_atom_Å": 0.1, "wavenumbers_cm-1": "31i 19 33 41 66 79 90 99 110 126 135 158 192 196 202 215 237 256 265 271 274 295 299 307 315 326 350 374 416 425 433 455 469 478 504 525 543 581 601 670 675 795 814 832 839 884 885 911 931 969 974 988 998 1037 1049 1062 1070 1075 1080 1096 1109 1153 1155 1162 1172 1224 1230 1248 1257 1275 1279 1301 1314 1326 1336 1339 1341 1365 1377 1394 1401 1415 1417 1418 1419 1426 1429 1430 1435 1437 1441 1443 1444 1454 1456 1533 2796 2844 2900 2903 2906 2907 2913 2919 2932 2935 2971 2986 2997 2997 2999 3004 3006 3010 3012 3013 3048 3050 3054 3064", "structure_Å": "Ni1 0.00 0.00 3.68; C2 -3.21 -0.54 3.17; H3 -3.97 -1.35 3.14; H4 -3.71 0.42 3.00; H5 -2.50 -0.69 2.34; C6 -2.47 -0.51 4.51; H7 -3.22 -0.32 5.31; O8 -1.51 0.52 4.55; C9 -1.75 -1.81 4.86; H10 -1.51 -1.79 5.93; H11 -2.33 -2.72 4.64; N12 -0.44 -1.85 4.11; C13 -0.50 -2.79 2.97; H14 0.40 -2.67 2.36; H15 -1.39 -2.56 2.37; H16 -0.58 -3.83 3.32; C17 0.66 -2.30 5.00; H18 0.44 -3.31 5.39; H19 1.59 -2.33 4.42; H20 0.77 -1.60 5.84; C21 3.94 -0.17 2.88; H22 4.70 0.27 3.55; H23 4.08 -1.26 2.87; H24 4.12 0.21 1.87; C25 2.54 0.17 3.37; H26 2.48 -0.18 4.42; O27 1.50 -0.44 2.61; C28 2.21 1.66 3.35; H29 2.91 2.30 3.92; H30 2.20 2.00 2.30; N31 0.82 1.79 3.90; C32 0.07 2.89 3.27; H33 0.53 3.87 3.51; H34 0.06 2.77 2.19; H35 -0.97 2.87 3.65; C36 0.89 2.03 5.36; H37 1.50 1.24 5.84; H38 1.35 3.01 5.56; H39 -0.13 1.99 5.77; H40 -0.53 0.80 1.47; Si(s) -1.05 1.28 0.05"}}, "notes": ["Ni(dmap)2* is taken as it lands from the gas, with no full bond from its Ni to the slab. A form with one may be much lower, and may be the one in which it lands on another face.", "Whatever has over nine atoms other than H is in a wider cell than the rest. Each energy is taken against its own cell's clean slab."], "run_times": ["a search for a fragment's poses with the learned potential PET-MAD (183 atoms): 2,179 s on 16 vCPUs (Intel Xeon).", "a search for a step's saddles with the learned potential PET-MAD (184 atoms): 8,172 s on 16 vCPUs (AMD EPYC).", "rev-vdW-DF2 search for a saddle and its ends in our DFT code, with the learned potential PET-MAD choosing the steps (184 atoms): 6,741 s on 16 vCPUs (AMD EPYC).", "rev-vdW-DF2 relaxation of a slab in our DFT code (144 atoms): 56 s on 16 vCPUs (AMD EPYC).", "rev-vdW-DF2 single point on a slab in our DFT code, with a search for lower electronic states, 3 runs (144 to 184 atoms): 79 to 709 s each on 16 vCPUs (AMD EPYC).", "r²SCAN+rVV10 single point on a slab in our DFT code, with a search for lower electronic states, 2 runs (144 to 184 atoms): 226 to 285 s each on 16 vCPUs (AMD EPYC).", "optB88-vdW single point on a slab in our DFT code, with a search for lower electronic states, 2 runs (144 to 184 atoms): 64 to 80 s each on 16 vCPUs (AMD EPYC).", "RPBE single point on a slab in our DFT code, with a search for lower electronic states, 2 runs (144 to 184 atoms): 70 to 102 s each on 16 vCPUs (AMD EPYC, Intel Xeon).", "searches for saddles and their ends with a learned potential, and not DFT (184 atoms): 25 s on one shared H100.", "rev-vdW-DF2 relaxation of a held top in our DFT code, with the learned potential PET-MAD choosing the steps (184 atoms): 470 s on 16 vCPUs (AMD EPYC).", "rev-vdW-DF2 force constants of an adsorbate by finite differences in our DFT code, 7 runs (184 atoms): 1,020 to 3,411 s each on 16 vCPUs (AMD EPYC, Intel Xeon)."]}